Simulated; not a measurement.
{"formula": "BaCrF6", "space_group": "C2/m", "property": "infrared spectrum", "method": {"name": "r²SCAN+U (U = 1 eV on Cr), from the harmonic vibrations at Γ and the Born charges, with those charges from Berry phases, and with the electronic permittivity in HSE06", "program": "dft", "known_error": "In our tests of r²SCAN on 200 measured infrared and Raman lines of 41 crystals, half of the frequencies were within 1.6% and nine in ten within 7%, soft ones worst, but no intensity was compared with a measurement; none of those tests was on a magnet."}, "notes": ["In our tests HSE06's electronic permittivity was 5% below the measured one in MnO, and 7 to 25% below PBEsol+U's in four oxides.", "By symmetry, the optical modes are 5Ag + 4Bg, seen in Raman spectra alone; and 5Au + 7Bu, seen in infrared spectra alone.", "The lines are at their harmonic, transverse frequencies, and a negative one is imaginary. Stability away from Γ wasn't calculated. Intensities are areas, averaged over directions and for a mole of the formula as it's written. A relative one has the largest as 100, and is null where symmetry forbids the line. Brackets give the direction of the field that is absorbed. Only the main shares of the kinetic energy are given. A line with no motion named may still stretch bonds.", "The remaining notes are on the crystal's structure and ground state.", "In our tests on five chlorides and bromides, the gap in r²SCAN with a U was up to 1.5 eV too narrow. We have tested no fluoride, whose gap may be several eV too narrow.", "r²SCAN+U can choose the wrong magnetic order, or give one to a crystal that really has none.", "With a U, an order of the d orbitals can distort a crystal far more than it really does."], "caution": "Some of these results are doubtful; see the notes after them.", "structure": {"cell": {"a": 6.433, "b": 7.43, "c": 4.774, "beta": 102.79}, "sites": [["Ba", "2a", 0, 0, 0], ["Cr", "2d", 0, 0.5, 0.5], ["F", "4i", 0.2289, 0, 0.577], ["F", "8j", 0.0949, 0.3299, 0.7697]], "relaxed_in": "r²SCAN+U (U = 1 eV on Cr)", "starting_structure": "a measured one from the Crystallography Open Database"}, "values": {"infrared_active_lines": 12, "strongest_line_cm-1": null, "as_calculated_for_the_unstable_structure": {"strongest_line_cm-1": 593, "its_intensity_km_per_mol": 791, "total_intensity_km_per_mol": 2731, "highest_polar_longitudinal_frequency_cm-1": 708, "lines": [{"frequency_cm-1": -32, "symmetry": "Bg", "relative_intensity": null, "raman_active": true, "kinetic_energy": "F 100%", "motion": "turns CrF₆ groups"}, {"frequency_cm-1": 101, "symmetry": "Au (∥ b)", "relative_intensity": 15, "raman_active": false, "kinetic_energy": "Ba 54%, F 34%"}, {"frequency_cm-1": 105, "symmetry": "Bu (⊥ b)", "relative_intensity": 15, "raman_active": false, "kinetic_energy": "Ba 53%, F 36%"}, {"frequency_cm-1": 123, "symmetry": "Bu (⊥ b)", "relative_intensity": 22, "raman_active": false, "kinetic_energy": "Ba 54%, F 37%"}, {"frequency_cm-1": 126, "symmetry": "Bg", "relative_intensity": null, "raman_active": true, "kinetic_energy": "F 100%", "motion": "turns CrF₆ groups"}, {"frequency_cm-1": 138, "symmetry": "Ag", "relative_intensity": null, "raman_active": true, "kinetic_energy": "F 100%", "motion": "turns CrF₆ groups"}, {"frequency_cm-1": 214, "symmetry": "Bu (⊥ b)", "relative_intensity": 0, "raman_active": false, "kinetic_energy": "F 96%", "motion": "bends CrF₆ groups"}, {"frequency_cm-1": 221, "symmetry": "Au (∥ b)", "relative_intensity": 0, "raman_active": false, "kinetic_energy": "F 99%", "motion": "bends CrF₆ groups"}, {"frequency_cm-1": 242, "symmetry": "Au (∥ b)", "relative_intensity": 0, "raman_active": false, "kinetic_energy": "F 100%", "motion": "bends CrF₆ groups"}, {"frequency_cm-1": 289, "symmetry": "Bg", "relative_intensity": null, "raman_active": true, "kinetic_energy": "F 100%", "motion": "bends CrF₆ groups"}, {"frequency_cm-1": 290, "symmetry": "Bu (⊥ b)", "relative_intensity": 5, "raman_active": false, "kinetic_energy": "F 73%, Cr 27%", "motion": "bends CrF₆ groups"}, {"frequency_cm-1": 290, "symmetry": "Ag", "relative_intensity": null, "raman_active": true, "kinetic_energy": "F 100%", "motion": "bends CrF₆ groups"}, {"frequency_cm-1": 290, "symmetry": "Au (∥ b)", "relative_intensity": 4, "raman_active": false, "kinetic_energy": "F 73%, Cr 27%", "motion": "bends CrF₆ groups"}, {"frequency_cm-1": 320, "symmetry": "Ag", "relative_intensity": null, "raman_active": true, "kinetic_energy": "F 100%", "motion": "bends CrF₆ groups"}, {"frequency_cm-1": 347, "symmetry": "Bu (⊥ b)", "relative_intensity": 4, "raman_active": false, "kinetic_energy": "F 78%, Cr 22%", "motion": "bends CrF₆ groups"}, {"frequency_cm-1": 448, "symmetry": "Ag", "relative_intensity": null, "raman_active": true, "kinetic_energy": "F 100%", "motion": "stretches Cr–F antisymmetrically"}, {"frequency_cm-1": 482, "symmetry": "Bg", "relative_intensity": null, "raman_active": true, "kinetic_energy": "F 100%", "motion": "stretches Cr–F antisymmetrically"}, {"frequency_cm-1": 558, "symmetry": "Bu (⊥ b)", "relative_intensity": 86, "raman_active": false, "kinetic_energy": "F 50%, Cr 50%", "motion": "stretches Cr–F antisymmetrically"}, {"frequency_cm-1": 593, "symmetry": "Bu (⊥ b)", "relative_intensity": 100, "raman_active": false, "kinetic_energy": "F 54%, Cr 46%", "motion": "stretches Cr–F antisymmetrically"}, {"frequency_cm-1": 598, "symmetry": "Au (∥ b)", "relative_intensity": 93, "raman_active": false, "kinetic_energy": "F 57%, Cr 43%", "motion": "stretches Cr–F antisymmetrically"}, {"frequency_cm-1": 617, "symmetry": "Ag", "relative_intensity": null, "raman_active": true, "kinetic_energy": "F 100%", "motion": "stretches Cr–F symmetrically"}]}}, "ground_state": {"method": "r²SCAN+U", "program": "dft", "energy_above_hull_meV_per_atom": 0, "magnetic_order": "ferromagnetic", "kind_of_order_is_decided_in_this_method": false}, "notes_on_the_results": {"notes": ["The second strongest line, at 598 cm⁻¹, is 93% as strong as the strongest, so a small error could make them change places. No line or strength counts as a value, since the structure is unstable.", "The Born charges, as means over directions and each element's atoms, are 2.89 for Ba, 4.04 for Cr and −1.15 for F.", "An imaginary frequency means that in r²SCAN+U the crystal would distort along that vibration. Moving the atoms along the vibration at 32i cm⁻¹ would lower the space group to P-1.", "The remaining notes are on the crystal's structure and ground state.", "The crystal's relaxation began in space group R-3m with 8 atoms in the primitive cell, and didn't keep that symmetry.", "Learned potentials relaxed some other structures of this formula and put them higher, and DFT didn't calculate them, so one may still be lower.", "The magnetic order is undecided, since the lowest states are too close to rank with confidence.", "The gap depends on the order: in r²SCAN+U and on the same k-points, another state, with opposed spins and no net moment, has a gap that is 0.10 eV wider."]}, "run_times": {"this_property": ["r²SCAN+U finite-difference Γ-point phonons with their ground state (8 atoms, 240 k-points, spin-polarised): 4.6 min on 16 vCPUs (AMD EPYC).", "r²SCAN+U single point with Berry-phase polarisation, 15 runs (8 atoms, 8×8×8 k-mesh, spin-polarised): 35 to 92 s each on 16 vCPUs (AMD EPYC), summing to 16 min.", "HSE06 single point (8 atoms, 75 k-points, spin-polarised): 1.8 min on 16 vCPUs (AMD EPYC).", "HSE06 DFPT permittivity and Born charges with their ground state (8 atoms, 75 k-points, spin-polarised): 6.2 min on 16 vCPUs (AMD EPYC).", "Together these used 7.6 vCPU-hours."]}}